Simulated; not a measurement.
{"formula": "BaMgPd2", "space_group": "R-3m", "property": "plasma frequency and Fermi velocity", "method": {"name": "r²SCAN", "program": "The DFT code and BoltzTraP2 26.3.1", "known_error": "In our tests on 28 metals, its plasma frequencies missed the measured ones by 13% in the median and were mostly too high, most of all in the magnets Fe and FeSn, at 1.7 and 2.6 times the measured."}, "notes": ["BoltzTraP2 interpolated the bands from 4039 irreducible k-points. The sums over the Fermi surface are at 300 K, without spin–orbit coupling. The plasma frequency is Drude's, unscreened. All electrons are taken to have one mean free path λ, which isn't calculated. Correlations that make electrons heavier are left out."], "values": {"plasma_frequency_eV": 4.2, "rms_fermi_velocity_1e5_m_per_s": 6.66, "resistivity_times_mean_free_path_1e-16_ohm_m2": 19.4, "lowest_plasma_frequency_eV": 2.98, "highest_plasma_frequency_eV": 4.7, "resistivity_times_mean_free_path_along_best_axis_1e-16_ohm_m2": 16.0, "resistivity_times_mean_free_path_along_worst_axis_1e-16_ohm_m2": 34.1}, "structure": {"cell": {"a": 4.585, "c": 16.581}, "sites": [["Ba", "3a", 0, 0, 0], ["Mg", "3b", 0, 0, 0.5], ["Pd", "6c", 0, 0, 0.1961]], "relaxed_in": "r²SCAN", "starting_structure": "a calculated one from the Alexandria database"}, "ground_state": {"method": "r²SCAN", "program": "dft", "energy_above_hull_meV_per_atom": 72, "magnetic_order": "none"}, "notes_on_the_results": {"notes": ["The plasma frequency is 4.70 eV in the ab plane and 2.98 along c, with a root mean square of 4.20. On their own k-mesh, these sums have 0.38 states per eV and atom at the Fermi level.", "The resistivity times λ is 16.0 × 10⁻¹⁶ Ω m² in the ab plane and 34.1 along c, with a harmonic mean of 19.4."]}, "run_times": {"this_property": ["r²SCAN single point with band energies, 6 runs (4 atoms, 500 k-points): from 13 s (bands at 80 k-points) to 20 s (bands at 320 k-points) on 4 vCPUs (AMD EPYC), summing to 99 s.", "r²SCAN single point with band energies, 4 runs (4 atoms, 500 k-points): from 9 s (bands at 550 k-points) to 14 s (bands at 2,019 k-points) on 16 vCPUs (AMD EPYC), summing to 47 s.", "BoltzTraP2, band interpolation and Boltzmann transport, 4 runs (4 atoms): from 7 s (2 bands, 80 irreducible k-points) to 22 s (3 bands, 1,465 irreducible k-points) on 4 vCPUs (AMD EPYC), summing to 50 s.", "BoltzTraP2, band interpolation and Boltzmann transport (4 atoms, 3 bands, 4,039 irreducible k-points): 91 s on 32 vCPUs (AMD EPYC).", "Together these used 71 vCPU-minutes."]}}